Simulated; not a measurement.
{"formula": "Rb2YPuS4", "space_group": "P2/m", "property": "relaxed structure and formation energy", "method": {"name": "r²SCAN+rVV10", "program": "dft", "known_error": "On compounds of Pa to Cm in our tests, with or without rVV10, it missed over 50 measured formation enthalpies by 0.07 to 0.08 eV per atom and 147 volumes by 2.2% on average."}, "notes": ["A learned potential took the relaxation's first steps, and DFT finished it. No distortion of lower symmetry was looked for, except any that an order of spins or orbitals brings, so the crystal may be unstable against one.", "The values with spin–orbit coupling rest on a further run, with no atom moved and the spins started along c. All the others leave it out. With Pa to Cm we haven't tested the coupling's effect on the formation energy against measurement, and it can differ much between functionals and between programs.", "The hull is built from a list of measured and predicted phases of these elements, in the same method. Most of those were relaxed by a learned potential and then loosely by DFT, which in a few left the potential's cell as it was.", "In our tests the cohesive energies of 22 transition metals missed by 0.4 eV per atom on average, and a compound carries its elements' errors in proportion.", "In our tests the cohesive energies of Th to Cm missed by up to 1 eV per atom.", "The density takes Pu's mass number as 244.", "A label such as Rb1 counts that element's sites, in the structure's order.", "The formation energy is relative to bcc Rb, hcp Y (ferromagnetic in r²SCAN+rVV10, unlike the real metal; the moments lower that metal by about 40 meV per Y atom), distorted δ-Pu (not its usual form, antiferromagnetic in r²SCAN+rVV10, unlike the real metal) and orthorhombic S₈.", "Our list of phases has no other structure of this formula, so none was compared.", "A partly filled 5f shell has several states in r²SCAN, and a calculation can end in one that is up to 0.1 eV per atom above the lowest, with another gap and another ranking of the magnetic orders.", "The moments on plutonium are the spins alone, without the orbital moment, which opposes the spin and is usually as large or larger. The real moments on plutonium, and their order, may be quite different, or they may vanish. With five 5f electrons plutonium's real moment is about 1 μB at most, and with six it is zero, so a larger spin here doesn't mean a larger real moment.", "Plutonium has no stable isotope, so this crystal is radioactive.", "r²SCAN+rVV10 can choose the wrong magnetic order, or give one to a crystal that really has none."], "caution": "Some of these results are doubtful; see the notes after them.", "values": {"formation_energy_eV_per_atom": -2.065, "energy_above_hull_meV_per_atom": 2, "cohesive_energy_eV_per_atom": 4.82, "band_gap_eV": 0.69, "gap_is_direct": false, "least_direct_gap_eV": 0.82, "density_g_per_cm3": 4.74, "volume_Å3_per_atom": 27.69, "magnetic_order": "ferromagnetic", "kind_of_order_is_decided_in_this_method": false, "net_moment_μB_per_formula_unit": 5.0, "formation_energy_with_spin_orbit_eV_per_atom": -2.057, "band_gap_with_spin_orbit_eV": 0.62, "dimensions_of_bonding": 3, "is_polar": false, "nearest_neighbours_Å": {"Y–S": 2.76, "Pu–S": 2.81, "Rb–S": 3.29}, "neighbours": {"Rb1": "6 S (2 at 3.29 and 4 at 3.30 Å) [RbS₆ octahedron, angles 76 to 104°]", "Rb2": "6 S at 3.33 Å [RbS₆ octahedron, angles 76 to 104°]", "Y": "6 S (2 at 2.76 and 4 at 2.78 Å) [YS₆ octahedron, angles 85 to 95°]", "Pu": "6 S at 2.81 Å [PuS₆ octahedron, angles 85 to 95°]", "S1": "2 Y at 2.78 Å, 1 Pu at 2.81 Å and 3 Rb (1 at 3.29 and 2 at 3.33 Å)", "S2": "1 Y at 2.76 Å, 2 Pu at 2.81 Å and 3 Rb (2 at 3.30 and 1 at 3.33 Å)"}, "lowest_mixture_of_other_formulas": [{"formula": "RbPuS2", "space_group": "R-3m", "share_of_atoms": 0.5, "formation_energy_eV_per_atom": -1.953, "structure_is_by_analogy": true}, {"formula": "RbYS2", "space_group": "R-3m", "share_of_atoms": 0.5, "formation_energy_eV_per_atom": -2.182, "structure_is_from": "the Materials Project"}], "energy_above_that_mixture_meV_per_atom": 2}, "structure": {"cell": {"a": 7.09, "b": 4.117, "c": 7.95, "beta": 107.33}, "sites": [["Rb", "1a", 0, 0, 0], ["Rb", "1e", 0.5, 0.5, 0], ["Y", "1f", 0, 0.5, 0.5], ["Pu", "1g", 0.5, 0, 0.5], ["S", "2m", 0.227, 0, 0.6943], ["S", "2n", 0.2638, 0.5, 0.3049]], "relaxed_in": "r²SCAN+rVV10", "before_relaxation": {"source": "a calculated one from the Alexandria database", "space_group": "P2/m", "cell": {"a": 7.147, "b": 4.121, "c": 8.025, "beta": 107.29}, "sites": [["Rb", "1a", 0, 0, 0], ["Rb", "1e", 0.5, 0.5, 0], ["Y", "1f", 0, 0.5, 0.5], ["Pu", "1g", 0.5, 0, 0.5], ["S", "2m", 0.2276, 0, 0.6926], ["S", "2n", 0.2684, 0.5, 0.3097]]}}, "notes_on_the_results": {"notes": ["The lowest orders that were compared lie within 1 meV per magnetic atom of each other, so in this method the crystal would order only below about 10 K, if at all, unless other pairs of spins couple more strongly.", "Through its 6 S, Y shares edges with 2 Y and 4 Pu. Through its 6 S, Pu shares edges with 4 Y and 2 Pu. That count leaves out Rb.", "The magnetic order is undecided, since the lowest states are too close to rank with confidence.", "The gap depends on the order: in r²SCAN+rVV10 and on the same k-points, another state, with opposed spins and no net moment, has a gap that is 0.30 eV wider.", "The band gap is indirect, from Γ to the zone-boundary point k = (0.5, 0.5, 0). Both edges of the gap belong to the majority spin. The least direct gap within one spin lies at the zone-boundary point k = (0, 0.5, 0.5). r²SCAN puts the filled 5f levels of plutonium too high and the empty ones too low, so the real gap may be much wider than r²SCAN's. Here k is in the reciprocal axes of the conventional cell."]}, "run_times": {"relaxation_and_ground_state": ["The learned potential PET-OMat, first guess at the structure, which DFT may not use (8 atoms): 7 s on 4 vCPUs (AMD EPYC).", "r²SCAN+rVV10 single point, 8 runs (8 atoms, spin-polarised): from 34 s (60 k-points, light settings) to 82 s (48 k-points) on 4 vCPUs (Intel Xeon), summing to 5.5 min.", "r²SCAN+rVV10 single point, 11 runs (spin-polarised): from 7 s (16 atoms, 30 k-points, light settings) to 61 s (16 atoms, 96 k-points) on 16 vCPUs, summing to 4.2 min.", "r²SCAN+rVV10 relaxation, 2 runs (spin-polarised): 30 s (16 atoms, 48 k-points, 2 steps) and 90 s (8 atoms, 96 k-points, 6 steps) on 16 vCPUs.", "r²SCAN+rVV10 single point with band energies, 2 runs (8 atoms, 192 k-points, spin-polarised): 19 s (bands at 53 k-points) and 23 s (bands at 187 k-points) on 16 vCPUs (AMD EPYC).", "r²SCAN+rVV10 single point with band energies (8 atoms, 54 k-points, bands at 14 k-points, spin-polarised): 64 s on 4 vCPUs (Intel Xeon).", "r²SCAN+rVV10+SOC single point with band energies (8 atoms, 54 k-points, bands at 14 k-points): 77 s on 16 vCPUs (Intel Xeon).", "Together these used 2.6 vCPU-hours."]}}